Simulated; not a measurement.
{"formula": "Fe7Zn", "space_group": "I4/mmm", "property": "surface energy and work function", "of": {"face": "(0 0 1)", "terminations": ["2 Fe, with 2 Fe at 1.42 Å and 2 Fe at 2.84 Å beneath it as cut", "FeZn, with 2 Fe at 1.47 Å beneath it as cut"]}, "method": {"name": "r²SCAN on a slab", "program": "dft", "known_error": "In our r²SCAN tests on four faces of Fe and Ni, work functions were 0.25 to 1.0 eV too low, and Fe's mean surface energy matched measurement; other magnets' are untested."}, "notes": ["The slab was started in the crystal's magnetic order, and no other was tried at the face.", "The surface stress is rough: in our test on one face of a metal, it went from 0.8 to 1.9 N/m with the mesh and the thickness.", "The moments are sizes, for each element's outermost atoms, however deep those lie. Each is within a sphere whose radius is about 0.4 of its atom's shortest bond, so a change in that bond at the face changes the value by that alone.", "The cut breaks 42.5 Fe–Fe (2.50 to 2.93 Å) and 30.4 Fe–Zn (2.50 to 2.90 Å) bonds per nm², for the two new faces together.", "The slab's two sides differ, so its energy and stress are their means, and any pair of numbers is in the order of the terminations.", "The slab is bare and stoichiometric. A learned potential (PET-OMat) chose its cut and starting positions, from which r²SCAN relaxed it, with its middle held. A reconstruction may have been missed, and no other thickness was tried.", "The remaining notes are on the crystal's structure and ground state.", "r²SCAN puts the magnetic metals Cr, Fe and Co too low in energy beside many of their compounds, so one that has been made can seem unstable, most of all where that element is among its competing phases.", "r²SCAN can give a metal moments that are too large, or that the real one lacks, and can choose the wrong order."], "values": {"mean_surface_energy_J_per_m2": 2.01, "work_function_eV": [3.72, 3.91], "mean_tensile_surface_stress_averaged_over_directions_N_per_m": 2.1, "outer_atoms_move_out_from_slab_middle_A": [{"Fe": -0.06}, {"Zn": 0.0, "Fe": -0.1}], "moment_within_spheres_of_topmost_atoms_μB": [{"Fe": 3.19}, {"Fe": 3.02}], "their_moment_within_spheres_in_the_crystal_μB": [{"Fe": 2.78}, {"Fe": 2.61}]}, "structure": {"cell": {"a": 4.057, "c": 11.557}, "sites": [["Fe", "2a", 0, 0, 0], ["Fe", "4e", 0, 0, 0.2491], ["Fe", "8g", 0, 0.5, 0.1269], ["Zn", "2b", 0, 0, 0.5]], "relaxed_in": "r²SCAN", "starting_structure": "a calculated one from the Alexandria database", "slab": {"atoms": 16, "thickness_A": 11.6, "surface_cell": {"a": 4.06, "b": 4.06, "gamma": 90.0}}}, "ground_state": {"method": "r²SCAN", "program": "dft", "energy_above_hull_meV_per_atom": 18, "magnetic_order": "ferromagnetic"}, "run_times": {"this_property": ["The learned potential PET-OMat, first guess at the structure, which DFT may not use (8 atoms): 8 s on 4 vCPUs (Intel Xeon).", "The learned potential PET-OMat, screening and relaxations of candidate slabs, 3 runs (at most 96 atoms): from 35 s (1 face) to 2.4 min (14 faces) on 16 vCPUs (AMD EPYC), summing to 3.7 min.", "r²SCAN relaxation in a fixed cell, 4 runs (spin-polarised, cell with vacuum): from 3.8 min (16 atoms, 81 k-points, 4 steps) to 9.5 min (48 atoms, 27 k-points, 4 steps) on 16 vCPUs, summing to 28 min.", "r²SCAN single point, 8 runs (spin-polarised): from 64 s (16 atoms, 196 k-points, cell with vacuum) to 23 min (48 atoms, 70 k-points, cell with vacuum) on 16 vCPUs, summing to 51 min.", "Together these used 22 vCPU-hours.", "These runs were for 4 cuts of its faces together."]}}